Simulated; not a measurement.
{"formula": "MgAlVO4", "space_group": "Imma", "property": "orbital make-up of the electronic states", "method": {"name": "r²SCAN+U (U = 1 eV on V), with Löwdin's projections of the states", "program": "our DFT code", "known_error": "In our tests on eleven compounds of Cr to Ni, VASP's U, which acts on other orbitals than our DFT code's, gave the d states 1 to 9 points more of the valence edge, in one made the lowest empty state another band's, and moved the d states' centre up by up to 0.4 eV and the anion's p down by up to 0.6 in the five where those were compared, while another choice of orbitals often changes a share by 10 to 60% of itself."}, "notes": ["Our DFT code projects the states on free atoms' orbitals, made orthogonal by Löwdin's method, and our own script averages over energy, so counts and shares are approximate.", "A shell's centre is the mean energy of the middle 80% of its filled states, over all its element's atoms, and its marks are the means around their 10% and 90% points. Its count includes its share of the bonds, so a formally empty shell has one too.", "What a shell has below the lowest energy that is counted, as in the 2s bands of N, O and F, is left out, so its count can be short.", "Energies are from the valence-band top, and states are counted down to −12 eV. A shell may have gaps between its marks, so its centre is a mean and needn't be a level. Weight in a distant band can pull a mark far out, and the centre too.", "The U lowers the filled states of the shell that it acts on and raises the empty ones, so these figures depend on its size.", "The shares of the highest filled and the lowest empty state are means over any states that are degenerate with them. Those within 0.3 eV can differ, since a flatter band nearby can outweigh that state.", "The rest of the states lies in shells that aren't named, such as most elements' outer s, or in no orbital, as between the atoms. Most metals' empty p shells aren't projected on, so their neighbours' counts and shares take in part of that weight.", "The remaining notes are on the crystal's structure and ground state.", "In our tests on oxides, the gap in r²SCAN with a U missed measured ones by 0.5 eV on average, and was about as often too wide as too narrow.", "r²SCAN+U can choose the wrong magnetic order, or give one to a crystal that really has none."], "caution": "The crystal's structure or ground state is in some doubt; see the notes after the results.", "structure": {"cell": {"a": 5.832, "b": 5.8, "c": 8.196}, "sites": [["Mg", "4c", 0.25, 0.25, 0.25], ["Al", "4e", 0, 0.25, 0.6307], ["V", "4a", 0, 0, 0], ["O", "8h", 0, 0.0009, 0.2417], ["O", "8i", 0.2488, 0.25, 0.9982]], "relaxed_in": "r²SCAN+U (U = 1 eV on V)", "starting_structure": "a calculated one from the Alexandria database"}, "values": {"filled_shells": {"Al 3p": {"electrons_per_atom": 0.7, "centre_eV": -5.43, "lower_mark_eV": -6.5, "upper_mark_eV": -3.6}, "V 3d": {"electrons_per_atom": 3.1, "centre_eV": -2.35, "lower_mark_eV": -6.0, "upper_mark_eV": -0.1}, "O 2p": {"electrons_per_atom": 5.2, "centre_eV": -4.25, "lower_mark_eV": -6.4, "upper_mark_eV": -2.6}}, "shares_within_0.3_eV_of_the_valence_band_top_percent": {"V 3d": 77, "O 2p": 20, "Al 3p": 1, "the rest": 2}, "shares_within_0.3_eV_of_the_conduction_band_bottom_percent": {"V 3d": 86, "O 2p": 12, "Al 3p": 1, "the rest": 2}, "shares_of_the_highest_filled_state_percent": {"V 3d": 75, "O 2p": 23, "the rest": 1}, "shares_of_the_lowest_empty_state_percent": {"V 3d": 86, "O 2p": 11, "Al 3p": 1, "the rest": 2}}, "ground_state": {"method": "r²SCAN+U", "program": "our DFT code", "energy_above_hull_meV_per_atom": 27, "magnetic_order": "antiferromagnetic"}, "notes_on_the_results": {"notes": ["The remaining notes are on the crystal's structure and ground state.", "The electrons with a U may settle in several states, and this is the lowest that a search found in this cell."]}, "run_times": {"this_property": ["Our DFT code, r²SCAN+U single point with density of states (28 atoms, 108 k-points, 864-point k-mesh for the density of states, spin-polarised): 1.9 min on 16 vCPUs (AMD EPYC)."]}}